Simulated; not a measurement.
{"property": "hyperfine couplings of a paramagnetic defect, as ESR and ENDOR would see them", "host": "monoclinic ZrO₂", "formula": "ZrO2", "defect": "C on a site of O next to Si on a site of Zr", "symbol": "C_O–Si_Zr", "charge": -1, "spin_S": "1/2", "lies_on": "site 1 of O's 2 kinds (4 Zr at a mean 2.21 Å in the crystal)", "method": "Every coupling is calculated by DFT, and not measured, in the plane-wave PAW program VASP 6.6.1 (a patched build), with the tensors as in Szász, Hornos, Marsman and Gali (Phys. Rev. B 88, 075202). Each is under its method's name: the screened hybrid HSE06; DD-PBE0, an unscreened hybrid with a share of 1/ε∞ = 0.206 of exact exchange (with ε∞ from r²SCAN in our DFT code); the meta-GGA r²SCAN; or the GGA PBEsol. With less exact exchange a trapped carrier tends to spread further. The cell has 144 sites, on r²SCAN's lattice from our DFT code, with the Γ point alone, a cutoff of 400 eV and the PAW files C, O, Si_GW and Zr_sv_GW. The starting structure and the spin came from an earlier search over sites, shapes and spins, in r²SCAN and HSE06 in our DFT code. HSE06 relaxed it at that spin, aiming at forces under 0.05 eV/Å. Each method was then made self-consistent at that one structure and spin, from HSE06's orbitals. The contact term includes VASP's perturbative term for the core's polarisation at C and O, which VASP finds with a GGA's potential in every method. It leaves out the frozen core's polarisation at Si and Zr. The calculation is scalar-relativistic, with no spin–orbit coupling, and so has no g shift and no orbital term. It has no vibrations either. Nuclear spins, moments and abundances are from EasySpin's table, after Stone (IAEA INDC(NDS)-0658 and 0650).", "lab_check": "For nuclei other than transition-metal guests' own, the method passed its check against 73 measured couplings of 45 centres: HSE06's median error in a coupling's size was 7%, with 65 within 30%. DD-PBE0's was 7%, r²SCAN's 10% and PBEsol's 19%. HSE06's median error in 16 measured quadrupole couplings' sizes was 8%, and 58 of 71 centres had the point group of their source's model. Signs weren't checked, and many of the measured values were read from abstracts or from others' tables. Another 8 measured centres have no finished calculation.", "known_error": "In tests in HSE06 on a few centres, the largest coupling of the atom with the most spin changed by up to 7% in a cell twice as large (5 centres, in SiC, AlN, Si₃N₄ and HfO₂), by up to 3% with a higher cutoff and finer grids (9 centres), and by under 1% when relaxed further (10). In the first two of those tests, weaker couplings changed by up to 11% and 6%. All of those were at the Γ point. For five more centres in smaller cells of InGaZnO₄, In₂O₃ and ZnO, three of them at a mean-value point, the higher cutoff and finer grids changed none by over 4%. In narrower gaps the spin reaches further, and the errors are larger: for Se⁺ in Si, in PBEsol, 512 sites on a mesh changed the nearest Si's coupling by about 20%, and a weaker one by over a factor of two. Each PAW file was tested on a few small radicals or free ions, against all-electron X2C in PySCF in the same functional, with the coupling's operator by our own code. Each isotope below has VASP's error in a for the worst test with s-like spin, and for the worst with pure p or d spin, whose a comes from polarisation alone, where there was such a test. Those errors are percentages of the all-electron HSE06 value, and a positive one lies on the side away from zero. With p or d spin, much of r²SCAN's and PBEsol's difference from HSE06 in a is this error in the core's treatment, so b and the atoms' spins compare the functionals more fairly. The field gradients weren't tested in that way. Quadrupole couplings of B, Zn, Ga, Ge and In may be somewhat off. Searching 61 defects again, with three times the random moves, found a lower state at 7 of their 183 stable charges (4%).", "definitions": "Couplings are for H = S·A·I, with the state's whole spin S, and include the sign of the isotope's magnetic moment. The isotropic part a is the contact term. The axial part b is half of the dipolar principal value of largest size, so an axial tensor has a + 2b along its axis and a − b across it. At g = 2, 28.0 MHz splits a line by 1 mT. Vzz is the electric field gradient's principal value of largest size, and η is |Vxx − Vyy|/|Vzz|. In the methods other than HSE06, b and Vzz are from the principal values whose axes lie nearest to HSE06's. An atom's spin is the net spin, in electrons, of all the space that is nearer to it than to any other atom, so a vacancy's is shared among its neighbours. The parts by angular momentum are those within its PAW sphere, which misses much of a diffuse orbital and can take in some of a neighbour's. Places are in Å from the defect's middle. They and the axes are in the Cartesian frame of the primitive cell below. A small v is a vacancy.", "notes": ["In the search this charge was never the lowest, at any Fermi level in the gap, so it would be seen only out of equilibrium, as after light or irradiation.", "A small a of Zr is rough, and wasn't used in finding the point group. The couplings were calculated with VASP's fine grid doubled. "], "structure_in_HSE06": {"in_words": "One Si lies 0.60 Å from a 7-fold site of Zr, with 3 O at 1.66 to 1.73 Å and 1 C at 1.86 Å. One C lies 0.51 Å from a 4-fold site of O, with 1 Si at 1.86 Å, 3 Zr at 2.35 to 2.57 Å and 6 O at 2.58 to 2.99 Å. Those two atoms are 1.86 Å apart.", "atoms_as_element_x_y_z_spin": ["Si -0.54 0.53 -0.54 0.00", "C 0.54 -0.53 0.54 0.72", "O -1.84 -0.46 -0.83 0.01", "O -1.12 1.92 0.18 0.00", "O -0.61 1.11 -2.17 0.00", "Zr 2.26 -1.94 -0.25 0.02", "Zr 1.85 0.17 2.40 0.06", "Zr -0.39 -2.41 2.02 0.02", "O 1.34 1.82 1.22 0.07", "O 1.33 -1.13 -1.99 0.02", "O 3.00 -1.35 1.69 0.00", "O 1.82 1.80 -1.70 0.00", "O 0.31 -0.99 3.43 0.00", "Zr -2.46 0.11 -2.82 0.00"]}, "spin_on_all_atoms_by_element": {"HSE06": {"C": 0.72, "O": 0.17, "Si": 0.0, "Zr": 0.1}, "DD-PBE0": {"C": 0.71, "O": 0.18, "Si": 0.0, "Zr": 0.11}, "r²SCAN": {"C": 0.71, "O": 0.18, "Si": 0.0, "Zr": 0.1}, "PBEsol": {"C": 0.66, "O": 0.22, "Si": 0.01, "Zr": 0.11}}, "isotopes": {"¹³C": {"I": "1/2", "γ/2π_MHz/T": 10.708, "natural_abundance_percent": 1.07, "tests_on_radicals": {"with s-like spin": {"all_electron_a_in_HSE06_MHz": 288, "VASP's_error_percent": {"HSE06": 1, "r²SCAN": 9, "PBEsol": 5}}, "with pure p spin": {"all_electron_a_in_HSE06_MHz": 83.2, "VASP's_error_percent": {"HSE06": 5, "r²SCAN": 40, "PBEsol": 19}}, "VASP's_error_in_b_in_HSE06_percent": 3}}, "²⁹Si": {"I": "1/2", "γ/2π_MHz/T": -8.465, "natural_abundance_percent": 4.6832, "tests_on_radicals": {"with s-like spin": {"all_electron_a_in_HSE06_MHz": -416, "VASP's_error_percent": {"HSE06": 1, "r²SCAN": -5, "PBEsol": 2}}, "with pure p spin": {"all_electron_a_in_HSE06_MHz": -145, "VASP's_error_percent": {"HSE06": 3, "r²SCAN": -15, "PBEsol": 8}}, "VASP's_error_in_b_in_HSE06_percent": -1}}, "⁹¹Zr": {"I": "5/2", "γ/2π_MHz/T": -3.975, "Q_barn": -0.176, "natural_abundance_percent": 11.22, "tests_on_radicals": {"with pure d spin": {"all_electron_a_in_HSE06_MHz": 241, "VASP's_error_percent": {"HSE06": 16, "r²SCAN": 58}}, "with s-like spin": {"all_electron_a_in_HSE06_MHz": -255, "VASP's_error_percent": {"HSE06": -12, "r²SCAN": -9, "PBEsol": -10}}, "VASP's_error_in_b_in_HSE06_percent": 0}}, "¹⁷O": {"I": "5/2", "γ/2π_MHz/T": -5.774, "Q_barn": -0.0256, "natural_abundance_percent": 0.038, "tests_on_radicals": {"with s-like spin": {"all_electron_a_in_HSE06_MHz": -275, "VASP's_error_percent": {"HSE06": 3, "r²SCAN": 15, "PBEsol": 6}}, "with pure p spin": {"all_electron_a_in_HSE06_MHz": -58.8, "VASP's_error_percent": {"HSE06": 5, "r²SCAN": 69, "PBEsol": 19}}, "VASP's_error_in_b_in_HSE06_percent": 2}}}, "about_the_shells": "No symmetry was imposed on the runs. The approximate point group has those of the crystal's operations that keep the nearby atoms within 0.07 Å (0.2 Å in a flexible network, if its bonds match), and the main spins and their couplings within 15%, in HSE06 or on a mesh if one was run. Spins and tensors are averaged over it, since the supercell and its k-point often have less symmetry than the defect. Where they split like nuclei by more than that, the group found is too low. A shell is the nuclei of one element that lie about as far from the defect's middle and whose principal values match within about 5% of the largest, by symmetry or by chance. Its values are their mean, and its place, neighbours and axis are those of one of them. Only the defect's own atoms, those with the most spin and the most strongly coupled are given, and none that lies nearly as close to the defect's image in the next cell. The values are for one frozen structure, whose spin can be gathered on fewer atoms than ESR finds. A real centre that hops or tunnels between like distortions shows their average, and one on another of the host's sites may differ.", "approximate_point_group": "C1", "shells": [{"nucleus": "¹³C", "count": 1, "role": "the defect's own and the one with the most spin in HSE06", "place_Å": "0.54 -0.53 0.54", "neighbours": "1 Si at 1.86 Å and 3 Zr at 2.35 to 2.57 Å", "spin_on_each_atom": {"HSE06": 0.72, "DD-PBE0": 0.713, "r²SCAN": 0.714, "PBEsol": 0.663}, "spin_in_its_sphere_in_HSE06": {"s": 0.019, "p": 0.34}, "isotropic_a_MHz": {"HSE06": 47.8, "DD-PBE0": 46.0, "r²SCAN": 106, "PBEsol": 46.8}, "core's_part_of_a_in_HSE06_MHz": -69.3, "axial_b_MHz": {"HSE06": 59.4, "DD-PBE0": 59.1, "r²SCAN": 60.8, "PBEsol": 54.1}, "principal_values_in_HSE06_MHz": [166, -13.1, -10.1], "axis_of_b_in_HSE06": "0.39 0.78 0.48"}, {"nucleus": "²⁹Si", "count": 1, "role": "the defect's own", "place_Å": "-0.54 0.53 -0.54", "from_the_nearest_atom_with_the_most_spin_Å": 1.86, "neighbours": "3 O at 1.66 to 1.73 Å and 1 C at 1.86 Å", "spin_on_each_atom": {"HSE06": 0.004, "DD-PBE0": 0.004, "r²SCAN": 0.001, "PBEsol": 0.005}, "spin_in_its_sphere_in_HSE06": {"s": -0.005, "p": -0.004, "d": 0.005}, "isotropic_a_MHz": {"HSE06": 45.0, "DD-PBE0": 43.7, "r²SCAN": 44.4, "PBEsol": 40.5}, "axial_b_MHz": {"HSE06": -1.41, "DD-PBE0": -1.4, "r²SCAN": -1.48, "PBEsol": -1.36}, "principal_values_in_HSE06_MHz": [47.5, 45.3, 42.2], "axis_of_b_in_HSE06": "0.23 0.91 0.34"}, {"nucleus": "⁹¹Zr", "count": 1, "place_Å": "1.85 0.17 2.40", "from_the_nearest_atom_with_the_most_spin_Å": 2.38, "neighbours": "6 O at 2.04 to 2.30 Å and 1 C at 2.38 Å", "spin_on_each_atom": {"HSE06": 0.061, "DD-PBE0": 0.06, "r²SCAN": 0.059, "PBEsol": 0.056}, "spin_in_its_sphere_in_HSE06": {"s": 0.011, "p": 0.006, "d": 0.032, "f": 0.001}, "isotropic_a_MHz": {"HSE06": -62.9, "DD-PBE0": -60.2, "r²SCAN": -57.4, "PBEsol": -51.3}, "axial_b_MHz": {"HSE06": -11.0, "DD-PBE0": -11.0, "r²SCAN": -10.9, "PBEsol": -10.7}, "principal_values_in_HSE06_MHz": [-84.9, -52.8, -51.0], "axis_of_b_in_HSE06": "0.57 0.26 0.78", "quadrupole_coupling_eQVzz/h_MHz": {"HSE06": -30.0, "DD-PBE0": -29.9, "r²SCAN": -29.0, "PBEsol": -29.0}, "η_in_HSE06": 0.89}, {"nucleus": "¹⁷O", "count": 1, "place_Å": "1.34 1.82 1.22", "from_the_nearest_atom_with_the_most_spin_Å": 2.58, "neighbours": "3 Zr at 2.07 to 2.13 Å", "spin_on_each_atom": {"HSE06": 0.072, "DD-PBE0": 0.074, "r²SCAN": 0.075, "PBEsol": 0.089}, "spin_in_its_sphere_in_HSE06": {"s": 0.003, "p": 0.056}, "isotropic_a_MHz": {"HSE06": -27.2, "DD-PBE0": -26.3, "r²SCAN": -30.5, "PBEsol": -21.6}, "core's_part_of_a_in_HSE06_MHz": 9.24, "axial_b_MHz": {"HSE06": -11.5, "DD-PBE0": -11.7, "r²SCAN": -11.8, "PBEsol": -13.4}, "principal_values_in_HSE06_MHz": [-50.1, -15.9, -15.6], "axis_of_b_in_HSE06": "0.44 0.73 0.52", "quadrupole_coupling_eQVzz/h_MHz": {"HSE06": 1.51, "DD-PBE0": 1.45, "r²SCAN": 1.37, "PBEsol": 1.14}, "η_in_HSE06": 0.54}, {"nucleus": "⁹¹Zr", "count": 1, "place_Å": "2.26 -1.94 -0.25", "from_the_nearest_atom_with_the_most_spin_Å": 2.35, "neighbours": "6 O at 2.03 to 2.35 Å and 1 C at 2.35 Å", "spin_on_each_atom": {"HSE06": 0.021, "DD-PBE0": 0.022, "r²SCAN": 0.02, "PBEsol": 0.027}, "spin_in_its_sphere_in_HSE06": {"s": 0.001, "p": 0.001, "d": 0.007, "f": 0.001}, "isotropic_a_MHz": {"HSE06": -10.3, "DD-PBE0": -10.4, "r²SCAN": -8.29, "PBEsol": -12.2}, "axial_b_MHz": {"HSE06": -3.52, "DD-PBE0": -3.55, "r²SCAN": -3.64, "PBEsol": -3.68}, "principal_values_in_HSE06_MHz": [-17.4, -7.73, -5.86], "axis_of_b_in_HSE06": "0.97 -0.07 -0.23", "quadrupole_coupling_eQVzz/h_MHz": {"HSE06": -34.8, "DD-PBE0": -34.7, "r²SCAN": -35.1, "PBEsol": -34.0}, "η_in_HSE06": 0.78}, {"nucleus": "⁹¹Zr", "count": 1, "place_Å": "-0.39 -2.41 2.02", "from_the_nearest_atom_with_the_most_spin_Å": 2.57, "neighbours": "6 O at 2.07 to 2.31 Å and 1 C at 2.57 Å", "spin_on_each_atom": {"HSE06": 0.017, "DD-PBE0": 0.017, "r²SCAN": 0.014, "PBEsol": 0.017}, "spin_in_its_sphere_in_HSE06": {"s": 0.002, "p": 0.001, "d": 0.006}, "isotropic_a_MHz": {"HSE06": -12.3, "DD-PBE0": -11.9, "r²SCAN": -8.4, "PBEsol": -10.0}, "axial_b_MHz": {"HSE06": -2.49, "DD-PBE0": -2.46, "r²SCAN": -2.15, "PBEsol": -2.2}, "principal_values_in_HSE06_MHz": [-17.2, -9.84, -9.69], "axis_of_b_in_HSE06": "0.19 0.77 -0.61", "quadrupole_coupling_eQVzz/h_MHz": {"HSE06": -30.6, "DD-PBE0": -30.5, "r²SCAN": -30.7, "PBEsol": -29.2}, "η_in_HSE06": 0.23}, {"nucleus": "¹⁷O", "count": 1, "place_Å": "-1.17 -3.11 0.11", "from_the_nearest_atom_with_the_most_spin_Å": 3.12, "neighbours": "3 Zr at 2.04 to 2.17 Å", "spin_on_each_atom": {"HSE06": 0.024, "DD-PBE0": 0.024, "r²SCAN": 0.025, "PBEsol": 0.026}, "spin_in_its_sphere_in_HSE06": {"s": 0.001, "p": 0.014}, "isotropic_a_MHz": {"HSE06": -6.66, "DD-PBE0": -6.45, "r²SCAN": -7.9, "PBEsol": -5.29}, "core's_part_of_a_in_HSE06_MHz": 2.33, "axial_b_MHz": {"HSE06": -3.07, "DD-PBE0": -3.1, "r²SCAN": -3.36, "PBEsol": -3.23}, "principal_values_in_HSE06_MHz": [-12.8, -3.63, -3.56], "axis_of_b_in_HSE06": "0.59 0.80 -0.13", "quadrupole_coupling_eQVzz/h_MHz": {"HSE06": -0.81, "DD-PBE0": -0.78, "r²SCAN": -0.7, "PBEsol": -0.7}, "η_in_HSE06": 0.37}, {"nucleus": "¹⁷O", "count": 1, "place_Å": "1.33 -1.13 -1.99", "from_the_nearest_atom_with_the_most_spin_Å": 2.71, "neighbours": "3 Zr at 2.03 to 2.13 Å", "spin_on_each_atom": {"HSE06": 0.015, "DD-PBE0": 0.016, "r²SCAN": 0.017, "PBEsol": 0.019}, "spin_in_its_sphere_in_HSE06": {"s": 0.001, "p": 0.01}, "isotropic_a_MHz": {"HSE06": -7.04, "DD-PBE0": -7.0, "r²SCAN": -8.24, "PBEsol": -6.8}, "core's_part_of_a_in_HSE06_MHz": 1.58, "axial_b_MHz": {"HSE06": -2.31, "DD-PBE0": -2.36, "r²SCAN": -2.63, "PBEsol": -2.64}, "principal_values_in_HSE06_MHz": [-11.7, -4.93, -4.52], "axis_of_b_in_HSE06": "-0.66 -0.07 0.74", "quadrupole_coupling_eQVzz/h_MHz": {"HSE06": -1.11, "DD-PBE0": -1.12, "r²SCAN": -1.19, "PBEsol": -1.14}, "η_in_HSE06": 0.61}], "agreement_between_methods": {"about": "Each is against HSE06. The overlap is 1 − Σ|s − s′|/Σ(|s| + |s′|) over all atoms, and is 1 where their spins are the same. The counts and the mean are over the shells above that have a principal value of 5 MHz or more in HSE06, and the mean is of the changes' sizes, in the principal value whose axis lies nearest to that of HSE06's largest. DD-PBE0 has nearly HSE06's share of exact exchange in this host, so their agreement is little test.", "DD-PBE0": {"overlap_of_the_atoms'_spins": 0.99, "shells_with_the_same_sign_of_a": "8 of 8", "same_strongest_shell": true, "mean_change_in_the_largest_principal_value_percent": 2}, "r²SCAN": {"overlap_of_the_atoms'_spins": 0.99, "shells_with_the_same_sign_of_a": "8 of 8", "same_strongest_shell": true, "mean_change_in_the_largest_principal_value_percent": 15}, "PBEsol": {"overlap_of_the_atoms'_spins": 0.94, "shells_with_the_same_sign_of_a": "8 of 8", "same_strongest_shell": true, "mean_change_in_the_largest_principal_value_percent": 9}}, "host_crystal": {"space_group": "P2_1/c", "primitive_cell_Å": ["5.1534 0.0000 -0.0098", "0.0000 5.2249 0.0000", "-0.8617 0.0000 5.2606"], "supercell_matrix": [[-1, -2, -1], [1, -2, 1], [-2, 1, 1]], "nearest_image_Å": 12.5}, "run_times": ["a rough start in PBEsol or PBEsol+U, an HSE06 relaxation, and the couplings in HSE06 and then in the three other methods, in VASP (144 atoms): 17,450 s on 16 vCPUs (AMD EPYC)."]}